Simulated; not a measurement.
{"formula": "ScPtSi", "space_group": "Pnma", "property": "surface energy and work function", "of": {"face": "(0 0 1)", "termination": "Sc, with PtSi at 0.82 Å beneath it as cut"}, "method": {"name": "r²SCAN on a slab", "program": "dft", "known_error": "In our r²SCAN tests, work functions were 0.2 eV too low on average and up to 0.7 (37 faces of 16 crystals), and five elements' mean surface energies within 21% of measurement; compounds' are untested."}, "notes": ["The surface stress is rough: in our test on one face of a metal, it went from 0.8 to 1.9 N/m with the mesh and the thickness.", "The cut breaks 21.9 Sc–Pt (2.90 to 3.09 Å), 21.9 Sc–Si (2.86 to 3.11 Å), 7.3 Pt–Si (2.46 Å) and 7.3 Sc–Sc (3.38 Å) bonds per nm², for the two new faces together.", "The slab is bare and stoichiometric. A learned potential (PET-OMat) chose its cut and starting positions, from which r²SCAN relaxed it. A reconstruction may have been missed, and no other thickness was tried.", "The values leave out spin–orbit coupling."], "structure": {"cell": {"a": 6.608, "b": 4.139, "c": 7.271}, "sites": [["Sc", "4c", 0.0023, 0.25, 0.2012], ["Pt", "4c", 0.2995, 0.25, 0.9159], ["Si", "4c", 0.1913, 0.25, 0.5923]], "relaxed_in": "r²SCAN", "starting_structure": "a calculated one from the Materials Project", "slab": {"atoms": 24, "thickness_A": 14.5, "surface_cell": {"a": 4.14, "b": 6.61, "gamma": 90.0}}}, "values": {"surface_energy_J_per_m2": 2.08, "work_function_eV": 3.4, "tensile_surface_stress_averaged_over_directions_N_per_m": 1.3, "outer_atoms_move_out_from_slab_middle_A": {"Sc": -0.27}}, "ground_state": {"method": "r²SCAN", "program": "dft", "energy_above_hull_meV_per_atom": 0, "magnetic_order": "none"}, "run_times": {"this_property": ["The learned potential PET-OMat, first guess at the structure, which DFT may not use (12 atoms): 9 s on 4 vCPUs (Intel Xeon).", "The learned potential PET-OMat, screening and relaxations of candidate slabs, 3 runs (at most 112 atoms): from 42 s (1 face) to 3.4 min (14 faces) on 16 vCPUs (Intel Xeon), summing to 4.8 min.", "r²SCAN relaxation in a fixed cell, 5 runs (cell with vacuum): from 28 s (24 atoms, 45 k-points, 6 steps) to 65 s (48 atoms, 25 k-points, 5 steps) on 16 vCPUs (AMD EPYC), summing to 4.2 min.", "r²SCAN single point, 9 runs: from 12 s (12 atoms, 1,134 k-points) to 71 s (48 atoms, 56 k-points, cell with vacuum) on 16 vCPUs (AMD EPYC), summing to 5.8 min.", "Together these used 4.0 vCPU-hours.", "These runs were for 5 cuts of its faces together."]}}